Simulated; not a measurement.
{"formula": "Y4GeAsS2", "space_group": "P2/m", "property": "electric field gradients and quadrupole couplings", "method": {"name": "r²SCAN", "program": "dft", "known_error": "In our tests on 74 crystals, 83 quadrupole couplings of various elements lay typically 10% from the measured ones, and within 25% four times in five, though small ones can be far off."}, "notes": ["The gradients are for atoms at rest. Vzz is the tensor's principal value of largest size. A coupling is the size of eQVzz/h, for the isotope's tabulated quadrupole moment Q (Stone, IAEA, INDC(NDS)-0833, 2021). A site's number counts its element's sites in the structure's order.", "At Y1, Y2, Ge, S1 and S2, a coarser mesh of k-points may change the gradient by up to a quarter, or by 0.04 × 10²¹ V/m² where it is small."], "values": {"sites": {"Y1": {"Vzz_1e21_V_per_m2": -1.73, "asymmetry": 0.4}, "Y2": {"Vzz_1e21_V_per_m2": 1.68, "asymmetry": 0.58}, "Ge": {"Vzz_1e21_V_per_m2": 0.87, "asymmetry": 0.06, "isotope": "73Ge", "quadrupole_coupling_size_MHz": 4.14, "highest_NQR_line_MHz": 0.69}, "As": {"Vzz_1e21_V_per_m2": 2.08, "asymmetry": 0.42, "Vzz_axis": "at 54° to its shortest bond (to Y)", "isotope": "75As", "quadrupole_coupling_size_MHz": 15.6, "highest_NQR_line_MHz": 8.04}, "S1": {"Vzz_1e21_V_per_m2": -1.61, "asymmetry": 0.03, "isotope": "33S", "quadrupole_coupling_size_MHz": 2.7, "highest_NQR_line_MHz": 1.35}, "S2": {"Vzz_1e21_V_per_m2": -1.58, "asymmetry": 0.07, "isotope": "33S", "quadrupole_coupling_size_MHz": 2.66, "highest_NQR_line_MHz": 1.33}}}, "structure": {"cell": {"a": 6.97, "b": 4.049, "c": 7.011, "beta": 109.58}, "sites": [["Y", "2m", 0.2468, 0, 0.752], ["Y", "2n", 0.2466, 0.5, 0.2465], ["Ge", "1a", 0, 0, 0], ["As", "1f", 0, 0.5, 0.5], ["S", "1e", 0.5, 0.5, 0], ["S", "1g", 0.5, 0, 0.5]], "relaxed_in": "r²SCAN", "starting_structure": "a calculated one from the Alexandria database"}, "ground_state": {"method": "r²SCAN", "program": "dft", "energy_above_hull_meV_per_atom": 15, "magnetic_order": "none"}, "notes_on_the_results": {"notes": ["By Löwdin's projections, As's p orbital along the axis of Vzz holds 1.36 electrons, and the two across it 1.35 each on average. These counts move charge from anions to cations, so they compare only between sites with like neighbours, and to about 0.03 electron. In our tests an imbalance of under 0.2 electron followed the gradient poorly."]}, "run_times": {"this_property": ["r²SCAN single point with electric field gradients, 2 runs (8 atoms): 14 s (1,008 k-points) and 30 s (2,000 k-points) on 16 vCPUs (AMD EPYC).", "r²SCAN single point (8 atoms, 432 k-points): 12 s on 16 vCPUs (AMD EPYC).", "Together these used 15 vCPU-minutes."]}}